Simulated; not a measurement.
{"formula": "RbCdNpTe3", "space_group": "P2_1/m", "property": "refractive index and optical absorption", "method": {"name": "r²SCAN+rVV10 by independent particles, moved to HSE06's gap, without excitons, local fields, phonons or spin–orbit coupling", "program": "dft", "known_error": "In our test on PbTe, whose gap spin–orbit coupling nearly closes, this method falsely made it a solar cell of 28% efficiency."}, "notes": ["In a magnet one shift for all transitions is crude, and those within an ion's own shell, which colour many such crystals, are missing. With Np, spin–orbit coupling could lower the edge by anything from almost nothing to about 1.2 eV, and no value from this spectrum is corrected for that. If p, d or f levels of Np and Te form a band edge, spin–orbit coupling mixes them, which can brighten a weak or forbidden transition, though not one that parity forbids, and can shrink the spread between polarisations. r²SCAN+rVV10 misplaces the f levels of Np, so the transitions from or to them are unreliable.", "Spin–orbit coupling, which is left out, splits a partly filled f shell, and may change the gap and this spectrum markedly.", "The onsets share the error of HSE06's gap. We have no test on such magnets, and in our tests on four magnetic dioxides of actinides HSE06 missed the measured gap by 0.3 eV on average.", "The remaining notes are on the crystal's structure and ground state.", "A partly filled 5f shell has several states in r²SCAN, and a calculation can end in one that is up to 0.1 eV per atom above the lowest, with another gap and another ranking of the magnetic orders.", "The ground state's moments on neptunium are the spins alone, without the orbital moments that spin–orbit coupling brings. The real moments on neptunium, and their order, may be quite different, or they may vanish.", "The ground state's two gaps alone don't show whether spin–orbit coupling has inverted the bands.", "With moments on an open 5f shell, the gap in r²SCAN+rVV10 was typically one to two thirds of HSE06's in our tests, both without spin–orbit coupling, which may narrow them.", "With spin–orbit coupling a gap in r²SCAN+rVV10 is usually too narrow, unless the bands are inverted, so it needn't be nearer the real one than the gap without.", "r²SCAN+rVV10 can choose the wrong magnetic order, or give one to a crystal that really has none."], "caution": "Some of these results are doubtful; see the notes after them.", "structure": {"cell": {"a": 9.668, "b": 4.588, "c": 10.7, "beta": 106.95}, "sites": [["Rb", "2e", 0.2142, 0.25, 0.2476], ["Cd", "2e", 0.0843, 0.25, 0.6109], ["Np", "2e", 0.6763, 0.25, 0.1375], ["Te", "2e", 0.0996, 0.25, 0.8744], ["Te", "2e", 0.5363, 0.25, 0.8356], ["Te", "2e", 0.7763, 0.25, 0.4616]], "relaxed_in": "r²SCAN+rVV10", "starting_structure": "a calculated one from the Alexandria database"}, "values": {"refractive_index_at_long_wavelengths": 2.55, "electronic_permittivity": 6.51, "refractive_index_at_589_nm": 3.13, "refractive_index_at_589_nm_by_polarisation": {"at 34° from c": 2.63, "at 51° from a": 3.32, "along b": 3.41}, "birefringence_at_long_wavelengths": 0.296, "birefringence_at_589_nm": 0.789, "abbe_number": null, "onset_of_direct_absorption_at_1_per_μm_eV": 1.67, "onset_above_band_gap_eV": 0.03, "onset_of_direct_absorption_at_10_per_μm_eV": 2.12, "direct_absorption_at_589_nm_per_μm": 8.6, "efficiency_of_an_ideal_solar_cell_0.5_μm_thick_by_direct_absorption_percent": 28.7}, "ground_state": {"method": "r²SCAN+rVV10", "program": "dft", "energy_above_hull_meV_per_atom": 22, "magnetic_order": "ferromagnetic", "kind_of_order_is_decided_in_this_method": false}, "notes_on_the_results": {"notes": ["Spin–orbit coupling takes much of r²SCAN+rVV10's gap, so this spectrum, which lacks it, may be far from the real one.", "Every transition is moved up by 0.64 eV, which makes the least direct gap 1.64 eV, as in HSE06. That is also its band gap.", "The transition across r²SCAN+rVV10's least direct gap, at Γ, is forbidden or nearly so: its Kane energy 2|p|²/m is under 0.01 eV. The first transition at that point whose mean Kane energy is 1 eV or more lies 0.04 eV higher.", "Some polarisation reaches 1 per μm at 1.65 eV, and at 2.27 eV all of them do, a spread of 0.62 eV. The first polarisation lies along b and the last at 28° from c, 90° apart.", "Up to 9 eV, the mean ε₂, smoothed by 0.1 eV, has peaks of 3.0 at 2.6 eV, 8.1 at 4.9 eV and 7.9 at 6.4 eV.", "Light of 589 nm lies above the direct gap, so the index there is the real part of a complex one, which we haven't tested and which can change fast with the wavelength. The mean index doesn't rise from 656 nm to 486, where it is 2.79 and 2.74, so it has no Abbe number.", "Sunlight (AM1.5G) offers 24.4 mA/cm² above the band gap of 1.64 eV, of which a film 500 nm thick on a mirror, with no reflection at its front, absorbs 23.3. With only the radiative loss of a perfect absorber with that gap, a film's efficiency would be 28.7%.", "The remaining notes are on the crystal's structure and ground state.", "The magnetic order is undecided, since the lowest states are too close to rank with confidence.", "The gap depends on the order: in r²SCAN+rVV10 and on the same k-points, another state, with opposed spins and no net moment, has a gap that is 0.11 eV wider."]}, "run_times": {"this_property": ["HSE06 single point with band energies, 2 runs (12 atoms, 18 k-points, bands at 7 k-points, spin-polarised): 11 min each on 16 vCPUs (Intel Xeon).", "PBEsol+U single point, 2 runs (12 atoms, 8 k-points, spin-polarised): 24 s to 3.8 min each on 4 vCPUs (Intel Xeon).", "PBEsol+U search for the lowest filling of the orbitals (12 atoms, 8 k-points, spin-polarised, light settings): 4.5 min on 4 vCPUs (Intel Xeon).", "r²SCAN+rVV10 single point with independent-particle optics, 2 runs (12 atoms, 84 k-points, spin-polarised): 2.0 min (1 k-point for the optics, 45 empty bands) and 24 min (101 empty bands, k·p interpolation between the k-points) on 16 vCPUs (Intel Xeon).", "Together these used 14 vCPU-hours."]}}